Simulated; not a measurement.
{"formula": "Rb2KNp2O7", "space_group": "P2_1", "property": "magnetic ground state among collinear orders", "method": {"name": "r²SCAN", "program": "dft", "known_error": "On compounds of Ce, Yb and the actinides in our tests, it told rightly whether a magnet has a net moment or is an antiferromagnet in 29 of 41, and gave moments to 30 of 43 that have no magnetic order."}, "notes": ["The moments are spins alone, and a site's is that within a sphere whose radius is about 0.4 of its atom's shortest bond.", "A label such as Np2 counts that element's sites, in the structure's order.", "A partly filled 5f shell has several states in r²SCAN, and a calculation can end in one that is up to 0.1 eV per atom above the lowest, with another gap and another ranking of the magnetic orders. An order of the 5f electrons can distort a crystal far more here than it really does: in our tests it strained a cubic one by 3.5%.", "The moments on neptunium are the spins alone, without the orbital moment, which opposes the spin and is usually as large or larger. The real moments on neptunium, and their order, may be quite different, or they may vanish.", "r²SCAN puts the filled 5f levels of neptunium too high and the empty ones too low, so the real gap may be much wider than r²SCAN's, as it was by 1.5 to 2 eV in our tests of three dioxides."], "caution": "Some of these results are doubtful; see the notes after them.", "structure": {"cell": {"a": 6.101, "b": 6.103, "c": 11.648, "beta": 105.04}, "sites": [["Rb", "2a", 0.0596, 0, 0.1193], ["Rb", "2a", 0.4403, 0.9995, 0.88], ["K", "2a", 0.2495, 0.9988, 0.4999], ["Np", "2a", 0.1547, 0.499, 0.3103], ["Np", "2a", 0.3441, 0.4988, 0.6877], ["O", "2a", 0.0672, 0.501, 0.1354], ["O", "2a", 0.0823, 0.7604, 0.6849], ["O", "2a", 0.0832, 0.2394, 0.6839], ["O", "2a", 0.2533, 0.4963, 0.5088], ["O", "2a", 0.3965, 0.738, 0.316], ["O", "2a", 0.3978, 0.2587, 0.3149], ["O", "2a", 0.4315, 0.5021, 0.8582]], "relaxed_in": "r²SCAN", "starting_structure": "a calculated one from the Alexandria database"}, "values": {"magnetic_order": "antiferromagnetic", "kind_of_order_is_decided_in_this_method": true, "net_moment_μB_per_formula_unit": 0.0, "site_moments_μB": {"Np2": [1.62, -1.62], "Np1": [1.05, -1.05], "O4": [0.04, -0.04], "O7": [0.1, -0.1], "O1": [0.06, -0.06], "O5": [0.05, -0.05], "O2": [0.05, -0.05], "O6": [0.05, -0.05], "O3": [0.05, -0.05]}, "list_of_orders": [{"order": "the ground state's order (spins opposed in all of the Np1–Np2 pairs at 4.25 Å, none at 4.31 Å and all of the Np1–Np1 pairs at 7.62 Å)", "energy_meV_per_magnetic_atom": -7.5}, {"order": "spins opposed in all of the Np1–Np2 pairs at 4.25 Å, none at 4.31 Å and none of the Np1–Np1 pairs at 7.62 Å", "energy_meV_per_magnetic_atom": -7.5}, {"order": "spins opposed in all of the Np1–Np2 pairs at 4.25 Å, half at 4.31 Å and all of the Np1–Np1 pairs at 7.62 Å", "energy_meV_per_magnetic_atom": -6.1}, {"order": "spins opposed in all of the Np1–Np2 pairs at 4.25 Å, all at 4.31 Å and none of the Np1–Np1 pairs at 7.62 Å", "energy_meV_per_magnetic_atom": -2.8}, {"order": "parallel spins", "energy_meV_per_magnetic_atom": 0}]}, "ground_state": {"method": "r²SCAN", "program": "dft", "energy_above_hull_meV_per_atom": null}, "notes_on_the_results": {"notes": ["By their coarse meshes of k-points, the list's energies can be several meV off.", "The crystal's structure is within 0.1 Å of space group Cmcm.", "The crystal's relaxation began in space group I4/mmm with 12 atoms in the primitive cell, and didn't keep that symmetry.", "Spins are opposed in all of the Np1–Np2 pairs at 4.25 Å and in none at 4.31 Å. The spins form alternating (001) layers, 4.2 to 7.0 Å apart. The pairs that O bridges at over 140° are Np–O–Np at 4.25 Å (179°), all opposed; and Np–O–Np at 4.31 Å (177 to 178°), all parallel.", "This is the lowest state found from 21 collinear starts. The list's distances and energies, per Np, are from rougher runs with fewer k-points, on the structure relaxed from parallel spins. With the two compared states relaxed and with the full k-points, this state lies 7.5 meV per Np below parallel spins. The list leaves out further states, from −6.1 up.", "The f electrons can settle in several states here, and a plain start needn't reach the lowest. So after a first relaxation and search of the magnetic orders, the DFT code searched for it, on coarse settings and with no symmetry imposed. The r²SCAN structure and order were then found again, starting from that search's orbitals. A lower state may still exist, as in a larger cell. The starts and orders that this record tells of are the second search's. Each search of the orbitals was also tried with a negligible U, of 10⁻⁶ eV, which can change where it ends. The crystal isn't compared with competing phases, since their orbitals weren't searched in that way. The ground state wasn't run with spin–orbit coupling, since such a run can't be started from chosen orbitals here."]}}